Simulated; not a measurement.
{"formula": "VW2Mo3", "space_group": "Cmmm", "property": "Bader charges", "method": {"name": "r²SCAN, with Bader's analysis of the density", "program": "our DFT code", "known_error": "In our tests on over 100 crystals, our DFT code's and VASP's mean charges of an element differed by 0.01 e in the median, and by about 0.3 e at most, in perchlorates, where our DFT code's match a calculation with all the electrons."}, "notes": ["A Bader charge is not an oxidation state: in a salt it's usually smaller, and in an alloy it also counts how the atoms share the space.", "Our own script averages the atoms' charges, and gives any maximum of the density on a bond between two like atoms of a non-metal or metalloid to those atoms.", "Electrons between the atoms, as in an electride, count as an atom's unless the density has a maximum there.", "The values leave out spin–orbit coupling."], "structure": {"cell": {"a": 4.429, "b": 9.386, "c": 4.421}, "sites": [["V", "2a", 0, 0, 0], ["W", "4i", 0, 0.3337, 0], ["Mo", "2c", 0.5, 0, 0.5], ["Mo", "4j", 0, 0.1653, 0.5]], "relaxed_in": "r²SCAN", "starting_structure": "a calculated one from the Alexandria database"}, "values": {"mean_charges_e": {"V": 0.82, "W": -0.32, "Mo": -0.06}, "mean_basin_volumes_Å3": {"V": 10.4, "W": 17.3, "Mo": 15.6}}, "ground_state": {"method": "r²SCAN", "program": "our DFT code", "energy_above_hull_meV_per_atom": 8, "magnetic_order": "none"}, "run_times": {"this_property": ["Our DFT code, r²SCAN single point with Bader charges (6 atoms, 972 k-points): 38 s on 4 vCPUs (AMD EPYC)."]}}